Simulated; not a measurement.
{"material": "amorphous Si₆₇Mg₃₃ oxynitride with 39% N", "family": "silicate glasses and oxynitrides", "design": {"base": "Si", "second": "Mg", "second_percent": 33, "third": null, "third_percent": 0, "fourth": null, "fourth_percent": 0, "nitrogen": 39}, "nominal_atomic_percent": {"Mg": 13.76, "N": 22.73, "O": 35.56, "Si": 27.95}, "method": "The learned potential PET-MAD-S 1.6 cooled 6 melts of about 97 atoms (starting temperature 3400 to 4200 K) at 74 to 93 K/ps, with its pressure corrected to DFT's, to 45% of their starting temperature, and then to 300 K in a few ps. r²SCAN+rVV10 then relaxed each glass's atoms and volume at 0 K. Springs kept the hot anions from pairing. So fast a quench leaves more disorder than a real glass has, and the composition may really crystallise or unmix. VASP then calculated the cells in r²SCAN+rVV10 at one k-point, without spin. A cell counts as relaxed if no force is over 0.15 eV/Å. A learned potential proposes how the ions follow a strain or a field, and directions in which it slides are pinned. That can leave one cell's modulus a fifth too high. The moduli are Voigt's averages, an upper bound. Neighbours are counted within 1.32 times the cation's usual distance to its three nearest anions, and their means are over the cations. The mean bond length averages each kind of bond's median. The formation energy is from the elements' crystals and molecules, whose runs had their own cutoff and k-meshes, with no correction. The electrons' responses are plain r²SCAN's. The spectrum is of independent electrons on a finer mesh, with the empty bands raised by HSE06's shift. Tauc's line is fitted where α is 30,000 to 200,000 per cm, and no gap is given where it ends well below the cells' lowest transitions. The index is at 633 nm, from ε∞ in a finite field, with that spectrum's dispersion.", "check_against_measurements": {"summary": "Against measurements on dense films and bulk glasses of oxides and oxynitrides, this method's mean error, and its root-mean-square error in a change, were: density 1% low and 5% (45 cases); Young's modulus 18% low and 21% (29 cases); index 1% high and 3% (34 cases); dielectric constant κ 3% low and 37% (76 cases); Tauc gap 13% low and 23% (31 cases, and 1 with no value). Over amorphous materials of all sorts, they were 1% high and 2% for 50 bond lengths, and 1% high and 13% for 53 coordination numbers. No formation energy or thermal conductivity was compared.", "properties": {"density": {"bar": "met", "least_change_taken_as_resolved": "12%"}, "Young's modulus": {"bar": "missed, with an error in a change of 21% (23% among films), against a bar of 11% and 64% for predicting no change", "least_change_taken_as_resolved": "26%"}, "refractive index": {"bar": "missed, with an error in a change of 4.1% among films, against a bar of 3.5% and 19% for predicting no change", "least_change_taken_as_resolved": "7%"}, "dielectric constant κ": {"bar": "missed, with an error in a change of 37% (45% among films), against a bar of 15% and 90% for predicting no change", "least_change_taken_as_resolved": "57%"}, "Tauc gap": {"bar": "missed, with an error in a change of 23%, against a bar of 9% and 39% for predicting no change", "least_change_taken_as_resolved": "26%"}, "mean bond length": {"bar": "missed, with an error in a change of 2.7% among films, against a bar of 2% and 22% for predicting no change", "least_change_taken_as_resolved": "4%"}, "mean coordination number": {"bar": "missed, with an error in a change of 13% (15% among films), against a bar of 10% and 69% for predicting no change", "least_change_taken_as_resolved": "17%"}}}, "density_g_per_cm3": {"mean": 2.855, "standard_error": 0.011, "cells": 6}, "youngs_modulus_gpa": {"mean": 140.748, "standard_error": 2.123, "cells": 6}, "refractive_index": {"mean": 1.757, "standard_error": 0.004, "cells": 4}, "static_dielectric_constant": {"mean": 7.954, "standard_error": 0.296, "cells": 4}, "tauc_gap_ev": {"mean": 5.172, "standard_error": 0.078, "cells": 4}, "mean_coordination": {"mean": 4.219, "standard_error": 0.017, "cells": 6}, "mean_bond_length_angstrom": {"mean": 1.825, "standard_error": 0.002, "cells": 6}, "formation_energy_ev_per_atom": {"mean": -2.2, "standard_error": 0.007, "cells": 6}, "reuss_lower_bound_on_youngs_modulus_gpa": 132.085, "neighbours": {"Mg": {"N": {"number": 1.575, "median_distance_angstrom": 2.144}, "O": {"number": 3.062, "median_distance_angstrom": 2.042}}, "N": {"Mg": {"number": 0.955, "median_distance_angstrom": 2.144}, "Si": {"number": 2.409, "median_distance_angstrom": 1.719}}, "O": {"Mg": {"number": 1.189, "median_distance_angstrom": 2.042}, "Si": {"number": 1.612, "median_distance_angstrom": 1.645}}, "Si": {"N": {"number": 1.963, "median_distance_angstrom": 1.719}, "O": {"number": 2.049, "median_distance_angstrom": 1.645}}}, "spectrum": {"note": "Near and below the gap it includes the defect states that so fast a quench leaves.", "photon_energy_ev": [4.2, 4.7, 5.2, 5.7, 6.2, 6.7, 7.2, 7.7, 8.2], "epsilon_2": [0.002, 0.018, 0.046, 0.139, 0.277, 0.507, 0.876, 1.42, 1.891]}, "notes_on_the_results": {"remarks": ["HSE06's highest filled and lowest empty levels at Γ, which may be a defect's, lie 4.15, 4.33, 4.56, 4.42 eV apart in the cells. It puts the six levels on each side of the gap 0.96 eV further apart, on average, than r²SCAN does.", "Tauc's line is fitted to the cells' mean r²SCAN spectrum of independent electrons, raised by that much, where α is 30,000 to 200,000 cm⁻¹. α first reaches 10,000 cm⁻¹ at 5.35 eV and 100,000 cm⁻¹ at 6.85 eV.", "The cells' own indices are 1.762, 1.746, 1.756, 1.763, and those cells' mean density is 2.856 g/cm³."]}, "run_times": ["melt and quench on the learned potential PET-MAD-S 1.6 (with VASP's single points, to correct its pressure), 6 runs (96 to 98 atoms): 5,768 to 7,995 s each on 4 vCPUs (AMD EPYC).", "r²SCAN+rVV10 relaxation in VASP, 6 runs (96 to 98 atoms): 215 to 400 s each on 16 vCPUs (AMD EPYC, Intel Xeon).", "r²SCAN response to a field in VASP, 4 runs (96 to 98 atoms): 380 to 757 s each on 16 vCPUs (AMD EPYC, Intel Xeon).", "r²SCAN+rVV10 force constants in VASP, 4 runs (96 to 98 atoms): 376 to 676 s each on 16 vCPUs (AMD EPYC, Intel Xeon).", "r²SCAN+rVV10 elastic constants in VASP, 6 runs (96 to 98 atoms): 515 to 1,168 s each on 16 vCPUs (AMD EPYC, Intel Xeon).", "HSE06 levels in VASP, 4 runs (96 to 98 atoms): 70 to 120 s each on 16 vCPUs (AMD EPYC, Intel Xeon).", "r²SCAN optical spectrum in VASP, 4 runs (96 to 98 atoms): 412 to 611 s each on 16 vCPUs (AMD EPYC, Intel Xeon)."]}